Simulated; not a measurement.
{"formula": "K3YOs2O9", "space_group": "P-3m1", "property": "altermagnetism and spin splitting", "method": {"name": "r²SCAN", "program": "dft", "known_error": "Its classing of a given order agreed with a second analysis for all 137 antiferromagnets in our tests, so it is as sure as the calculated order and structure."}, "notes": ["These values belong to the calculated collinear order, which may well not be the real one, and another order would have others.", "In the calculated order, spins are opposed in all of the Os–Os pairs at 3.92 Å and in none at 5.67 Å. The real crystal's pattern can be another.", "The values leave out spin–orbit coupling.", "The remaining notes are on the crystal's structure and ground state.", "Without a U, r²SCAN can turn an insulating oxide or halide with moments into a metal.", "r²SCAN can give a metal moments that are too large, or that the real one lacks, and can choose the wrong order."], "caution": "The crystal's structure or ground state is in some doubt; see the notes after the results.", "structure": {"cell": {"a": 5.669, "c": 7.033}, "sites": [["K", "1a", 0, 0, 0], ["K", "2d", "1/3", "2/3", 0.3356], ["Y", "1b", 0, 0, 0.5], ["Os", "2d", "1/3", "2/3", 0.8467], ["O", "3e", 0.5, 0, 0], ["O", "6i", 0.1789, 0.8211, 0.6918]], "relaxed_in": "r²SCAN", "starting_structure": "a calculated one from the Alexandria database"}, "values": {"is_altermagnet": false, "largest_spin_moment_within_a_sphere_μB": 0.26}, "ground_state": {"method": "r²SCAN", "program": "dft", "energy_above_hull_meV_per_atom": 0, "magnetic_order": "antiferromagnetic", "kind_of_order_is_decided_in_this_method": false}, "notes_on_the_results": {"notes": ["It isn't an altermagnet, since a translation takes one spin's atoms to the other's, which makes the two spins' bands the same at every k-point. None of the orders that were searched is one.", "The remaining notes are on the crystal's structure and ground state.", "The magnetic order is undecided, since the lowest states are too close to rank with confidence."]}}